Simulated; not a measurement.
{"formula": "TiTaC", "space_group": "C2/m", "property": "Bader charges", "method": {"name": "r²SCAN, with Bader's analysis of the density", "program": "our DFT code", "known_error": "In our tests on over 100 crystals, our DFT code's and VASP's mean charges of an element differed by 0.01 e in the median, and by about 0.3 e at most, in perchlorates, where our DFT code's match a calculation with all the electrons."}, "notes": ["A Bader charge is not an oxidation state: in a salt it's usually smaller, and in an alloy it also counts how the atoms share the space.", "Our own script averages the atoms' charges, and gives any maximum of the density on a bond between two like atoms of a non-metal or metalloid to those atoms.", "Electrons between the atoms, as in an electride, count as an atom's unless the density has a maximum there.", "The values leave out spin–orbit coupling."], "values": {"mean_charges_e": {"Ti": 1.37, "Ta": 0.64, "C": -2.01}, "mean_basin_volumes_Å3": {"Ti": 10.2, "Ta": 18.0, "C": 11.9}}, "structure": {"cell": {"a": 11.559, "b": 3.117, "c": 5.265, "beta": 122.07}, "sites": [["Ti", "4i", 0.1285, 0, 0.4422], ["Ta", "4i", 0.3768, 0, 0.0647], ["C", "4i", 0.2485, 0, 0.2478]], "relaxed_in": "r²SCAN", "starting_structure": "a calculated one from the Alexandria database"}, "ground_state": {"method": "r²SCAN", "program": "our DFT code", "energy_above_hull_meV_per_atom": 44, "magnetic_order": "none"}, "run_times": {"this_property": ["Our DFT code, r²SCAN single point with Bader charges (6 atoms, 1,152 k-points): 26 s on 4 vCPUs (AMD EPYC)."]}}